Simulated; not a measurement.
{"material": "amorphous Si₆₂Ca₃₈ oxynitride with 18% N", "nominal_atomic_percent": {"Ca": 15.28, "N": 10.76, "O": 49.02, "Si": 24.94}, "how_its_cells_were_made": "The learned potential PET-MAD-S 1.6 cooled 6 melts of about 99 atoms (starting temperature 3600 to 4100 K) at 80 to 90 K/ps, with its pressure corrected to DFT's, to 45% of their starting temperature, and then to 300 K in a few ps. VASP, in r²SCAN+rVV10 without spin, then relaxed each glass's atoms and volume at 0 K. Springs kept the hot anions from pairing. So fast a quench leaves more disorder than a real glass has, and the composition may really crystallise or unmix.", "cell": "Number 6 of 6. One cell's values scatter about the glass's.", "atoms_in_the_cell": {"Ca": 16, "N": 12, "O": 50, "Si": 26}, "structure": {"method": "A learned potential's quench, last relaxed in r²SCAN+rVV10 by our DFT code.", "cubic_cell_side_angstrom": 11.183, "positions_angstrom": {"Ca": [[11.13, 4.6, 2.51], [3.69, 9.35, 5.82], [9.86, 1.06, 3.22], [9.19, 6.17, 6.74], [2.02, 8.75, 2.68], [6.59, 4.16, 7.27], [8.24, 3.16, 1.02], [9.34, 10.2, 6.83], [4.21, 0.73, 8.58], [4.74, 9.27, 1.11], [2.49, 6.02, 0.25], [0.86, 7.16, 5.05], [6.1, 1.53, 5.23], [11.04, 5.0, 9.56], [0.85, 1.53, 8.09], [3.62, 3.04, 1.81]], "N": [[7.56, 9.75, 0.13], [4.66, 3.34, 6.19], [7.62, 5.1, 5.15], [4.72, 5.02, 0.62], [3.78, 1.17, 11.09], [2.94, 8.44, 10.63], [4.13, 7.2, 8.37], [4.89, 3.92, 8.97], [7.48, 10.07, 8.27], [5.52, 6.04, 3.36], [9.61, 3.71, 6.0], [6.35, 7.47, 1.13]], "O": [[0.12, 5.18, 4.68], [9.97, 1.18, 7.04], [8.44, 0.92, 1.49], [10.41, 3.09, 0.88], [7.59, 10.0, 2.89], [0.32, 2.38, 3.7], [7.29, 7.76, 4.52], [2.96, 5.04, 7.25], [1.54, 10.78, 10.46], [9.18, 7.91, 1.39], [1.82, 6.02, 9.4], [5.97, 2.73, 0.16], [5.38, 9.22, 9.87], [1.61, 9.42, 4.76], [2.88, 2.34, 8.0], [3.68, 6.95, 2.08], [8.97, 3.94, 3.01], [6.8, 6.49, 8.19], [8.92, 5.27, 8.76], [1.34, 1.45, 1.03], [7.35, 10.16, 5.52], [3.37, 9.83, 8.23], [0.63, 2.82, 9.9], [5.22, 9.47, 3.97], [2.9, 2.4, 4.21], [1.7, 3.97, 0.96], [0.09, 5.33, 7.28], [5.23, 2.93, 3.58], [7.01, 4.86, 10.42], [0.63, 10.13, 7.08], [0.52, 8.74, 0.7], [10.42, 10.66, 4.79], [3.1, 7.38, 4.57], [11.03, 6.14, 0.47], [1.11, 3.12, 6.12], [1.79, 7.59, 7.22], [3.29, 4.8, 3.95], [7.47, 2.17, 7.11], [10.41, 8.07, 6.89], [5.28, 11.15, 6.69], [6.19, 0.51, 9.98], [2.82, 10.48, 1.63], [0.43, 8.71, 9.28], [1.53, 0.73, 5.56], [0.25, 7.29, 2.78], [5.91, 0.27, 1.38], [5.49, 6.3, 6.0], [5.73, 8.62, 6.85], [8.32, 2.12, 4.75], [8.16, 7.33, 10.28]], "Si": [[7.72, 6.0, 9.5], [0.71, 2.81, 0.32], [6.79, 10.13, 9.78], [8.6, 3.87, 4.56], [0.54, 8.57, 7.68], [1.42, 2.18, 4.81], [0.69, 10.53, 5.44], [6.55, 6.27, 4.66], [5.33, 6.27, 1.62], [5.41, 1.18, 0.08], [5.5, 7.12, 7.4], [1.41, 9.14, 10.54], [5.46, 4.19, 10.51], [6.45, 10.09, 6.96], [0.02, 4.33, 6.04], [3.86, 6.31, 3.68], [3.9, 8.71, 9.26], [4.12, 3.47, 4.62], [7.47, 10.85, 1.47], [7.79, 8.04, 0.53], [8.91, 2.2, 6.42], [3.78, 3.64, 7.66], [6.79, 9.29, 4.15], [10.76, 7.48, 1.31], [2.63, 6.37, 8.09], [2.42, 0.35, 0.48]]}}, "density": {"method": "The volume that VASP's r²SCAN+rVV10 gave after the learned potential's quench.", "known_error": "It was 4% from the measured density (root mean square) in 45 oxide glasses and dense films.", "g_per_cm3": 2.78}, "thermal_conductivity": {"method": "Calculated by the harmonic theory of Allen and Feldman, in r²SCAN+rVV10 without spin, by our plane-wave PAW DFT code. That relaxed the cell's atoms again at its volume, to 0.003 eV/Å, and found its force constants by perturbation theory, at 500 eV and Γ. They were interpolated to 4×4×4 wavevectors, with the long-ranged forces of the Born charges. A mode's diffusivity sums its couplings to the others by the heat flux, and we gave that sum's delta function a Gaussian's standard deviation of 1.3 meV, which is four spacings of the lower half of the modes. The modes have Bose–Einstein statistics, and the structure is frozen at every temperature. Anharmonicity, the long free paths of sound waves, any electrons' heat and a film's interfaces are left out.", "known_error": "It usually reads low, and it failed its check on films. For about 55 bulk oxide glasses at room temperature, it gave a median 0.8 of the measured value, and 0.65 to 1.1 for eight in ten. About a quarter of those were measured as diffusivities, which we multiplied by our own heat capacities. For 19 oxide and nitride films the median was 0.8 too, but that range was 0.5 to 1.6, and it predicted the changes between one laboratory's films no better than assuming none. In–Zn and In–Ga–Zn oxides read 0.45 to 0.75, and no oxide of Hf or Zr could be checked. Other temperatures are nearly unchecked, and the cold values can be much lower still, as Si₃N₄'s was at 100 K.", "at_300_k_w_per_m_k": 0.886, "along_x_y_and_z_at_300_k_w_per_m_k": [0.869, 0.932, 0.857], "by_temperature_w_per_m_k": {"100 K": 0.44, "150 K": 0.619, "200 K": 0.74, "250 K": 0.824, "300 K": 0.886, "400 K": 0.968, "500 K": 1.02, "600 K": 1.05}}, "dielectric_response": {"method": "Perturbation theory in r²SCAN+rVV10 by our DFT code, on a shifted 2×2×2 mesh, with the ions' part from the harmonic modes at Γ. One soft mode can dominate that part in a cell.", "known_error": "These weren't themselves checked against measurements. In 356 oxide cells both constants were a median 2% above those of a method in VASP, whose static constant erred by about 25% against measured oxides. That one was 1.6 to 1.8 times too high for five of nine films with much La or Zr, and only 0.4 to 0.6 of the four highest measured constants, those of Nb₂O₅, SrTa₂O₆, LaLuO₃ and a bismuth borate.", "electronic_dielectric_constant": 2.85, "static_dielectric_constant": 7.87, "mean_born_charges_e": {"Ca": 2.35, "N": -2.16, "O": -1.84, "Si": 3.1}}, "run_times": ["r²SCAN+rVV10 relaxation, perturbation theory with a field and Allen–Feldman sums in our DFT code (104 atoms): 508 s on 16 vCPUs (AMD EPYC)."]}